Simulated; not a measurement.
{"formula": "Bi2FeAlO6", "space_group": "R3", "property": "lattice thermal conductivity", "of": {"temperature_K": 600}, "method": {"name": "the phonons' Boltzmann equation with three-phonon, four-phonon and isotope scattering but none by spins, and wave-like tunnelling between branches, on forces from r²SCAN+U", "program": "The DFT code, phono3py 4.13 and FourPhonon 1.3, with our own scripts for the force constants", "known_error": "In our tests near 300 K, some in PBEsol, crystals that were too anharmonic for this method or had imaginary modes came out at 0.3 to 4 times the measured value."}, "notes": ["The crystal is taken as perfectly ordered, and any mixing of its elements on one kind of site, as in a solid solution, would usually lower the conductivity, and greatly if their masses differ widely.", "An element's sites are numbered in the order in which the structure lists them.", "Wavevectors q are in the reciprocal axes of the conventional cell.", "The vibrations are calculated without spin–orbit coupling, which can shift them with such heavy atoms.", "The remaining notes are on the crystal's structure and ground state.", "In our tests on oxides, the gap in r²SCAN with a U missed measured ones by 0.5 eV on average, and was about as often too wide as too narrow.", "r²SCAN+U can choose the wrong magnetic order, or give one to a crystal that really has none."], "caution": "Some of these results are doubtful; see the notes after them.", "structure": {"cell": {"a": 5.488, "c": 13.665}, "sites": [["Bi", "3a", 0, 0, 0], ["Bi", "3a", 0, 0, 0.4974], ["Fe", "3a", 0, 0, 0.2234], ["Al", "3a", 0, 0, 0.7188], ["O", "9b", 0.1143, 0.7755, 0.7861], ["O", "9b", 0.124, 0.3573, 0.2907]], "relaxed_in": "r²SCAN+U (U = 2.5 eV on Fe)", "starting_structure": "a calculated one from the Open Quantum Materials Database"}, "values": {"conductivity_W_per_m_K": null}, "ground_state": {"method": "r²SCAN+U", "program": "dft", "energy_above_hull_meV_per_atom": 45, "magnetic_order": "antiferromagnetic"}, "notes_on_the_results": {"notes": ["The conductivity isn't settled, since at 600 K the calculated widths of its phonons are on average 9.5% of their frequencies, and we trust this perturbation theory only up to 8%. The fitted force constants give no imaginary phonon.", "The solution itself came to 2.02 W/(m K), as a mean over directions. That and the figures below may be far off, and count as no values. In our tests, crystals that were too anharmonic mostly came out at 0.4 to 0.9 times their measured conductivities, but CuI at 4 times. The force constants were fitted to the forces in 70 randomly displaced supercells, with Born charges found by perturbation theory with PBEsol+U, on the crystal as relaxed in that, with a U of 3.5 eV on Fe.", "By direction, the solution came to 2.06 W/(m K) in the plane of a and b, and 1.96 along c.", "The forces are those of the antiferromagnetic state that was calculated, at 0 K. Its spins then have less symmetry than the crystal, so the fit averages the force constants over their domains, and misses the harmonic forces by 0.8%. Heat that the spins carry is left out, and so is their scattering of phonons. That scattering would lower the lattice's part, above all where the spins are disordered. In our test at 300 K, MnF₂, MnO and MnTe, and NiO and Fe₂O₃ with a U, came out at 0.7 to 1.4 times their measured conductivities, but Cr₂O₃ at 3.4 times.", "The heat capacity is 3.27 MJ/(m³ K). In displacements as large as classical thermal motion's, the cubic forces are 19% of the harmonic ones. The strongest bonds set that figure, which says little of a loosely held atom. Over all the modes, most of which carry little heat, the phonons' widths are on average 9.5% of their frequencies. Four-phonon collisions make 20% of the scattering of those that carry the heat.", "Half of the heat is carried by phonons below 43 cm⁻¹, and nine tenths below 210, in a spectrum that reaches 704. Half is carried by free paths of over 21 nm, in modes that hold 0.21% of the heat capacity. Half is carried by phonons that are faster than 2.8 km/s, and half by those that live longer than 6.2 ps. These medians follow whichever modes still carry the heat, so more scattering can raise them.", "By frequency, in steps of 50 cm⁻¹ from zero, the shares of the heat are 57, 26, 3, 3, 3, 2, 1 and 1%, with 5% above 400. By branch, counted from the lowest at each wavevector, the first 6 carry 14, 28, 35, 1, 5 and 2%, and the other 24 together 14%.", "These are the 8 modes with the largest shares of the heat on this mesh of 729 wavevectors, each with its number of equivalent wavevectors, its frequency, speed and lifetime, and their joint share: branch 3 at q = (1/9, 0, 0), ×6, 43 cm⁻¹, 5.1 km/s, 11 ps, 11.5%; branch 3 at q = (0, 0, 1/3), ×2, 43 cm⁻¹, 5.0 km/s, 25 ps, 9.9%; branch 2 at q = (1/9, 0, 0), ×6, 22 cm⁻¹, 2.8 km/s, 24 ps, 7.5%; branch 1 at q = (1/9, 0, 0), ×6, 22 cm⁻¹, 2.9 km/s, 15 ps, 5.0%; branch 3 at q = (1/9, 0, 1/3), ×6, 59 cm⁻¹, 4.5 km/s, 6.2 ps, 4.7%; branch 2 at q = (1/9, 0, 1/3), ×6, 35 cm⁻¹, 2.8 km/s, 14 ps, 4.1%; branch 2 at q = (0, 1/9, 1/3), ×6, 35 cm⁻¹, 2.8 km/s, 14 ps, 4.0%; branch 3 at q = (0, 1/9, 1/3), ×6, 56 cm⁻¹, 4.5 km/s, 4.7 ps, 3.6%. The modes nearest Γ also stand for the longer waves that the mesh misses, so their shares, and those of the lowest frequencies, depend on the mesh. The four-phonon rates are sampled at random, so the lifetime and share of a mode that is scattered mostly that way can be far off.", "It would be 17% higher without four-phonon scattering, the same with one isotope of each element, and the same by relaxation times, which treat every collision as resisting the flow. Tunnelling between modes gives 40% of it, or 0.80 W/(m K), which is left out of the shares of the heat above. Our own correction for the longest sound waves, which phono3py's mesh samples poorly, gives 13% of the conductivity. In grains of 100 nm, whose walls scatter every phonon, it is 1.72 W/(m K), or 85% as much. That includes 0.80 W/(m K) of tunnelling, which was calculated again with the walls' scattering added to the modes' widths. Of the heat in those grains, tunnelling aside, half is carried below 56 cm⁻¹ and nine tenths below 265, and the lowest three branches carry 70%. With tunnelling, the conductivity within such a grain is 1.78 W/(m K) along a, 1.78 along b and 1.59 along c. Tunnelling isn't calculated again for the mean values without four-phonon scattering and with one isotope of each element, but is held at 0.80 W/(m K).", "By the fitted force constants, the lowest optical mode at Γ is 82 cm⁻¹, moving the atoms mostly perpendicular to c, with 91% of its kinetic energy on Bi (49% on Bi2 and 41% on Bi1); and the lowest mode of the waves that double the cell, at q = (0, 1/2, 1), is 54 cm⁻¹, moving the atoms mostly perpendicular to c, with 94% of its kinetic energy on Bi (77% on Bi2 and 17% on Bi1). A mode can be low because its atoms are heavy, so these shares needn't show which atom is held most loosely.", "At 600 K its phonons are strongly damped. Heat then also shifts their frequencies, which is left out, and can change the value by a third or more.", "A separate calculation of its harmonic spectrum, by frozen waves, found no imaginary mode at its own wavevectors."]}, "run_times": {"this_property": ["Drawing of randomly displaced supercells: 3 s on 4 vCPUs (AMD EPYC).", "r²SCAN+U single point, 74 runs (spin-polarised): from 10 s (60 atoms, 6 k-points) to 63 s (100 atoms, 6 k-points) on 16 vCPUs (AMD EPYC), summing to 31 min.", "PBEsol+U single point (20 atoms, 36 k-points, spin-polarised): 17 s on 4 vCPUs (AMD EPYC).", "PBEsol+U single point (20 atoms, 168 k-points, spin-polarised): 22 s on 16 vCPUs (AMD EPYC).", "PBEsol+U relaxation (20 atoms, 36 k-points, spin-polarised, 6 steps): 12 s on 16 vCPUs (AMD EPYC).", "PBEsol+U single point with band energies, 3 runs (20 atoms, 168 k-points, spin-polarised): from 30 s (bands at 38 k-points) to 45 s (bands at 152 k-points) on 16 vCPUs (AMD EPYC), summing to 1.8 min.", "PBEsol+U DFPT permittivity and Born charges with their ground state (20 atoms, 64 k-points, further k-points of its own for the field's response, spin-polarised): 97 s on 16 vCPUs (AMD EPYC).", "phono3py and FourPhonon, phonon Boltzmann transport with three-phonon scattering and randomly sampled four-phonon processes, after a fit of force constants to given forces (10 atoms, 729 three-phonon q-points): 4.1 min on 16 vCPUs (AMD EPYC).", "Together these used 10 vCPU-hours."]}}